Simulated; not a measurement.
{"formula": "AlSn4Sb5", "space_group": "R3m", "property": "Mössbauer parameters", "of": {"nucleus": "119Sn"}, "method": {"name": "r²SCAN+rVV10", "program": "dft", "known_error": "In our tests its isomer shifts missed 27 measured ones by 0.12 mm/s on average, and its splittings were typically a quarter off, and too large for tin(II)."}, "notes": ["The parameters are for atoms at rest. Velocities are for the γ ray of 23.87 keV. The splitting has the sign of eQVzz, for the excited level's tabulated quadrupole moment Q of −132 mb (Stone, IAEA, INDC(NDS)-0833, 2021). A site's number counts its element's sites in the structure's order.", "The isomer shift is against CaSnO₃ or SnO₂, from the density at the nucleus by a straight line that is fitted to the measured shifts of 27 sites. How well it ranks similar crystals hasn't been tested.", "Spin–orbit coupling is left out, which can move the gradients at and beside Sn and Sb. In our tests it moved some heavy elements' by next to nothing, and Bi's in Bi₂Se₃ by over half.", "The remaining notes are on the crystal's structure and ground state.", "With spin–orbit coupling a gap in r²SCAN+rVV10 is usually too narrow, so it needn't be nearer the real one than the gap without."], "caution": "The crystal's structure or ground state is in some doubt; see the notes after the results.", "values": {"sites": {"Sn1": {"isomer_shift_mm_per_s": 1.98, "quadrupole_splitting_mm_per_s": -0.18, "Vzz_1e21_V_per_m2": 2.12, "asymmetry": 0, "Vzz_axis": "along c (towards a neighbouring Sb)"}, "Sn2": {"isomer_shift_mm_per_s": 1.97, "quadrupole_splitting_mm_per_s": -0.15, "Vzz_1e21_V_per_m2": 1.79, "asymmetry": 0, "Vzz_axis": "along c (towards a neighbouring Sb)"}, "Sn3": {"isomer_shift_mm_per_s": 2.87, "quadrupole_splitting_mm_per_s": 0.76, "Vzz_1e21_V_per_m2": -9.11, "asymmetry": 0, "Vzz_axis": "along c"}, "Sn4": {"isomer_shift_mm_per_s": 2.84, "quadrupole_splitting_mm_per_s": 0.74, "Vzz_1e21_V_per_m2": -8.96, "asymmetry": 0, "Vzz_axis": "along c"}}, "mean_isomer_shift_mm_per_s": 2.42}, "structure": {"cell": {"a": 4.357, "c": 68.837}, "sites": [["Al", "3a", 0, 0, 0], ["Sn", "3a", 0, 0, 0.1952], ["Sn", "3a", 0, 0, 0.3873], ["Sn", "3a", 0, 0, 0.6079], ["Sn", "3a", 0, 0, 0.8005], ["Sb", "3a", 0, 0, 0.1543], ["Sb", "3a", 0, 0, 0.3463], ["Sb", "3a", 0, 0, 0.5477], ["Sb", "3a", 0, 0, 0.7398], ["Sb", "3a", 0, 0, 0.9619]], "relaxed_in": "r²SCAN+rVV10", "starting_structure": "a calculated one from the Alexandria database"}, "ground_state": {"method": "r²SCAN+rVV10", "program": "dft", "energy_above_hull_meV_per_atom": 127, "magnetic_order": "none"}, "notes_on_the_results": {"notes": ["By Löwdin's projections, Sn1's valence shell holds 1.41 s and 2.47 p electrons, of which the p orbital along the axis of Vzz holds 0.80 electrons, and the two across it 0.83 each on average; Sn3's valence shell holds 1.74 s and 2.27 p electrons, of which the p orbital along the axis of Vzz holds 0.92 electrons, and the two across it 0.67 each on average; Sn4's valence shell holds 1.73 s and 2.29 p electrons, of which the p orbital along the axis of Vzz holds 0.93 electrons, and the two across it 0.68 each on average. These counts move charge from anions to cations, so they compare only between sites with like neighbours, and to about 0.03 electron. In our tests such counts followed large changes of a gradient, but not always those of about 10%. In a few test crystals an s electron was worth about +3.6 mm/s of shift, and a p electron −0.4.", "The remaining notes are on the crystal's structure and ground state.", "In r²SCAN+rVV10, a gap as narrow as this crystal's is often half the real one, or less."]}, "run_times": {"this_property": ["r²SCAN+rVV10 single point with electric field gradients (10 atoms, 169 k-points): 36 s on 4 vCPUs (AMD EPYC).", "r²SCAN+rVV10 single point (10 atoms, 169 k-points): 66 s on 4 vCPUs (AMD EPYC).", "Together these used 6.8 vCPU-minutes."]}}